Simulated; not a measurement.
{"formula": "Fe5Ni", "space_group": "P4/mmm", "property": "optical response and colour of a metal", "method": {"name": "r²SCAN", "program": "dft", "known_error": "In our tests on 21 metals, its reflectance near 633 nm missed the measured one by 4 percentage points in the median, but by 19 to 28 in copper, TiN and AuAl₂, and in an earlier test by 38 in VN."}, "notes": ["The spectrum is that of independent particles, without local fields or spin–orbit coupling. The free electrons' damping isn't calculated, but taken as 0.1 eV. The transitions between bands are smeared by 0.1 eV, and their lifetimes, which would smooth peaks and dips, are left out.", "A reflectance is a flat surface's at normal incidence, and the colour is that of its mirror reflection in daylight. They and ε are means over polarisations. The film is free-standing and has that mean ε, and the sunlight is AM1.5G. The sphere is far smaller than the wavelength, and a value for a range is a mean over photon energy. The dip is the lowest clear local minimum from 390 to 750 nm, and its place is only rough.", "These are the figures of the magnetic order that is given, and can change much with that order. The plasma energy and colour can be far off if the moments are false.", "The lowest plasmon is taken as the first energy at which ε₁ rises through zero with an ε₂ under 2, or under 5 if that zero is sharp. The strongest peak of energy loss can lie far higher. Over 8 eV ε₁ often grazes zero, so the plasmon can be many eV wide, and another zero could have counted. Its energy hasn't been tested against measurement.", "The remaining notes are on the crystal's structure and ground state.", "r²SCAN puts the magnetic metals Cr, Fe and Co too low in energy beside many of their compounds, so one that has been made can seem unstable, most of all where that element is among its competing phases.", "r²SCAN can give a metal moments that are too large, or that the real one lacks, and can choose the wrong order."], "caution": "The crystal's structure or ground state is in some doubt; see the notes after the results.", "values": {"unscreened_plasma_energy_of_free_electrons_eV": 6.65, "least_unscreened_plasma_energy_over_polarisations_eV": 6.21, "polarisation_of_plasmon_and_onset": "none, as they are those of the mean ε", "lowest_plasmon_eV": 8.75, "interband_onset_eV": null, "reflectance_percent": {"450 nm": 56, "550 nm": 56, "633 nm": 58, "650 nm": 58}, "permittivity_at_633_nm": {"ε1": -3.0, "ε2": 22}, "dip_in_reflectance": {"wavelength_nm": 410, "reflectance_percent": 51}, "interband_ε2": {"0.5 eV": 36, "0.75 eV": 21, "1 eV": 20, "1.25 eV": 19, "1.5 eV": 18, "2 eV": 21, "3 eV": 14, "5 eV": 5.8}, "plasmonic_quality_−ε1/ε2_at_633_nm": 0.14, "colour_CIELAB": {"L*": 80, "a*": 1, "b*": 1, "C*": 1}, "sunlight_absorbed_by_an_opaque_piece_percent": 36, "daylight_through_a_10_nm_film_percent": 22, "width_of_hyperbolic_range_eV": 0.0, "absorption_of_a_small_sphere_in_water_um2_per_um3": {"400 to 700 nm": 15, "700 to 1350 nm": 5.8}, "mean_interband_ε2_from_800_to_2500_nm": 21}, "structure": {"cell": {"a": 2.475, "c": 11.51}, "sites": [["Fe", "1a", 0, 0, 0], ["Fe", "2g", 0, 0, 0.345], ["Fe", "2h", 0.5, 0.5, 0.1733], ["Ni", "1d", 0.5, 0.5, 0.5]], "relaxed_in": "r²SCAN", "starting_structure": "a calculated one from the Alexandria database"}, "ground_state": {"method": "r²SCAN", "program": "dft", "energy_above_hull_meV_per_atom": 63, "magnetic_order": "ferromagnetic"}, "notes_on_the_results": {"notes": ["The free electrons' plasma energy is 6.65 eV (6.9 across c and 6.2 along c). The mean ε₁ first rises through zero at 7.06 eV, but with an ε₂ of 3.2 that is too damped to count as a plasmon. With such a loss a zero counts only if its width is under a fifth of its energy, and this one's width is 2.95 eV. The lowest zero that is sharp, or has little loss, is the plasmon at 8.75 eV.", "Up to 8 eV, the mean ε₂ of the transitions between bands has a local peak of 4.9 at 7.7 eV. It is already over 1 at 0.3 eV, the lowest energy that is looked at, so no onset is given. A clear window, in which it stays under 1 just above the plasmon, is looked for only where the plasmon lies under 5 eV.", "At 633 nm, depending on the polarisation, it reflects 59% across c and 56% along c, a contrast of 3 points.", "The absorption of a small sphere of it in water has no strong, clear peak between 0.5 and 5 eV, but rises to 91 μm² per μm³ by 5 eV. The sphere's plasmon needs ε₁ near −3.5 and a small ε₂.", "From 7.43 eV to 7.71 eV, ε₁ is negative for one polarisation and positive for another, and that is the widest of several such stretches. But to count as hyperbolic it has to be larger in size than ε₂ in both, and no such range is 0.05 eV wide. Within that stretch it comes nearest at 7.61 eV, where ε is −0.54 + 4.6i across c and 0.56 + 4.9i along c.", "The remaining notes are on the crystal's structure and ground state.", "Another structure of this formula, one from Alexandria in space group Cmmm, lies 55 meV per atom below the crystal."]}, "run_times": {"this_property": ["r²SCAN single point with independent-particle optics (6 atoms, 1,176 k-points, 588-point k-mesh for the optics, 113 bands, k·p interpolation between the k-points, spin-polarised): 2.9 min on 4 vCPUs (AMD EPYC)."]}}